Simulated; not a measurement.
{"formula": "BaGe2", "space_group": "Pnma", "property": "doping limits", "method": {"name": "r²SCAN supercells of the charged native defects, at one k-point, corrected for their size, and set against HSE06's band edges", "program": "VASP 6.6.1, with our DFT code for the band edges and the permittivity, and pydefect 0.10.1 for the correction", "known_error": "Where two crystals' limits differed by 0.75 eV or more, the one with the lower value had reached the higher measured carrier density in 26 of 26 p-type pairs, mostly against three oxides, and 36 of 47 n-type ones, and in wide gaps the limits can be too hopeful by 0.7 eV or more."}, "notes": ["The limits are from vacancies of Ba and Ge; the vacancy of a whole Ge₄ group; interstitial Ba and Ge; the antisites Ba on Ge and Ge on Ba. Net charges are in brackets, with any spin. The elements' usual charges are no guide here, so each is taken with its electrons paired at growing charges of both signs, up to one that is too great for it, and beyond 4 only as far as its ions' full charges lead. One that involves only Ba keeps its usual charge, though. Unpaired electrons are tried where one of those states has a level for them. A listed state needn't be the defect's stable one anywhere in the gap, and at a high charge may include carriers that the host traps beside it. A defect that rebuilds its bonds in a way that wasn't calculated may cost less, which would make a limit too hopeful. No group was calculated as an interstitial. The supercell has 48 atoms, and its images lie 11.5 Å apart. There, at one mean-value k-point, away from Γ, VASP relaxed 119 defect structures with PBEsol, and then, with r²SCAN, each defect's best at each charge that it held. A relaxation stops, often at its first step in the second functional, once it is predicted to gain under 4 meV more in the first or 8 meV in the second, and that gain is counted. One that runs out of steps may have up to 50 meV left. The size correction (after Kumagai and Oba) uses a static permittivity of 18.2 to 19.6 by axis.", "A limit is the Fermi level at which the first of these native defects costs nothing, and says nothing of whether a dopant dissolves or is shallow."], "values": {"host_band_gap_eV": 0.99, "p_type_limit_above_valence_band_eV": -0.36, "n_type_limit_below_conduction_band_eV": -0.56, "growth_for_these_limits": "the best for each doping"}, "structure": {"cell": {"a": 9.181, "b": 6.844, "c": 11.704}, "sites": [["Ba", "4c", 0.0137, 0.25, 0.1918], ["Ba", "4c", 0.3457, 0.25, 0.9057], ["Ge", "4c", 0.1955, 0.25, 0.4608], ["Ge", "4c", 0.422, 0.25, 0.5908], ["Ge", "8d", 0.1933, 0.0647, 0.6482]], "relaxed_in": "r²SCAN", "starting_structure": "a calculated one from the Materials Project"}, "ground_state": {"method": "r²SCAN", "program": "our DFT code", "energy_above_hull_meV_per_atom": 0, "magnetic_order": "none"}, "notes_on_the_results": {"notes": ["Aligned by the mean electrostatic potential, HSE06's valence-band top lies 0.11 eV below r²SCAN's, and its conduction-band bottom 0.08 eV above r²SCAN's, whose gap is 0.80 eV with the supercell's settings. The chemical potentials are bounded by the crystal's competing phases, calculated in our DFT code with r²SCAN at 0 K. Any lower form of its own formula is ignored.", "p-type limit: −0.36 eV, counted from the valence-band top into the gap, and so inside the band. Only with the Fermi level there would the Ge vacancy (2+) cost nothing. This is in the growth that favours p-type doping most, with chemical potentials, counted from the elements at 0 K, of −1.89 eV for Ba and 0.00 eV for Ge, in equilibrium with elemental Ge.", "In that growth, with the Fermi level at the valence-band top, the formation energies, in the order in which the donors would pin it, are 0.72 eV for the Ge vacancy (2+), 2.01 eV for the Ge₄ vacancy (4+), 1.15 eV for interstitial Ge (2+), 1.82 eV for the Ge₄ vacancy (3+, spin 1/2), 1.98 eV for Ba on Ge (3+, spin 1/2), 0.78 eV for the Ge vacancy (+, spin 1/2), 1.60 eV for Ba on Ge (2+, spin 1), 3.44 eV for Ba on Ge (4+), 2.19 eV for interstitial Ba (2+), 2.38 eV for the Ge₄ vacancy (2+), 2.57 eV for Ge on Ba (2+), 1.30 eV for interstitial Ge (+, spin 1/2) and 1.79 eV for Ba on Ge (+, spin 1/2). Where a defect costs more at a greater charge, by these energies it never takes that charge with the Fermi level in the gap. Around the Ge vacancy (2+), its 3 nearest Ge (at first 2.54 to 2.58 Å away) move by up to 0.2 Å outwards and 0.2 Å inwards.", "n-type limit: −0.56 eV, counted from the conduction-band bottom into the gap, and so inside the band. Only with the Fermi level there would the Ba vacancy (2−) and the Ge vacancy (2−) cost nothing. This is in the growth that favours n-type doping most, with chemical potentials, counted from the elements at 0 K, of −1.58 eV for Ba and −0.16 eV for Ge.", "In that growth, with the Fermi level at the conduction-band bottom, the formation energies, in the order in which the acceptors would pin it, are 1.12 eV for the Ba vacancy (2−), 1.12 eV for the Ge vacancy (2−), 3.24 eV for Ge on Ba (4−), 1.67 eV for interstitial Ge (2−), 2.82 eV for Ge on Ba (3−, spin 1/2), 3.85 eV for interstitial Ge (4−), 1.00 eV for the Ge vacancy (−, spin 1/2), 2.37 eV for Ge on Ba (2−), 1.55 eV for interstitial Ge (−, spin 1/2) and 2.43 eV for Ge on Ba (−, spin 1/2). Where a defect costs more at a greater charge, by these energies it never takes that charge with the Fermi level in the gap. Around the Ba vacancy (2−), its 9 nearest Ge (at first 3.41 to 3.67 Å away) move by under 0.05 Å on average.", "The Ge vacancy (4+), the Ge vacancy (3+), the Ge₄ vacancy (6+), the Ge₄ vacancy (5+), interstitial Ge (4+), interstitial Ge (3+), Ba on Ge (6+), Ba on Ge (5+), Ge on Ba (4+), Ge on Ba (+) and Ge on Ba (3+) are left out, since each doesn't hold that charge here, and takes electrons from the valence band or from distant atoms. The Ge vacancy (4−), the Ge vacancy (3−), the Ge₄ vacancy (2−), the Ge₄ vacancy (−), interstitial Ge (3−), Ba on Ge (2−), Ba on Ge (−), Ge on Ba (6−) and Ge on Ba (5−) are left out, since each doesn't hold that charge here, and gives electrons to the conduction band or to distant atoms. Whether a defect holds a charge was tested only in PBEsol or r²SCAN, so a state that is left out might be held with the Fermi level between r²SCAN's band edge and HSE06's. Both limits lie beyond r²SCAN's own band edges, so such a state could pin the Fermi level sooner. A hole or an electron in a wide orbital that is made of a band's own states is taken to move with that band's edge from r²SCAN to HSE06. The formation energies above include that change, which is 0.16 eV for the Ge₄ vacancy (2+), 0.23 eV for Ba on Ge (4+), 0.11 eV for Ba on Ge (3+, spin 1/2), 0.23 eV for Ge on Ba (2+), 0.16 eV for the Ge vacancy (2−), 0.16 eV for the Ge vacancy (−, spin 1/2), 0.16 eV for interstitial Ge (2−), 0.32 eV for interstitial Ge (4−), 0.08 eV for interstitial Ge (−, spin 1/2), 0.32 eV for Ge on Ba (4−) and 0.24 eV for Ge on Ba (3−, spin 1/2).", "The remaining notes are on the crystal's structure and ground state.", "At its size, the gap in r²SCAN is typically 20 to 40% too narrow, by our tests, and can be under half the real one."]}, "run_times": {"this_property": ["Our DFT code, r²SCAN single point (24 atoms, 18 k-points): 90 s on 4 vCPUs (AMD EPYC 7R43).", "Our DFT code, HSE06 single point with band energies (24 atoms, 18 k-points, bands at 3 k-points): 4.5 min on 32 vCPUs (AMD EPYC).", "Our DFT code, r²SCAN single point with band energies (24 atoms, 32 k-points, bands at 4 k-points): 45 s on 4 vCPUs (Intel Xeon 6975P-C).", "Our DFT code, r²SCAN DFPT Γ-point phonons, permittivity and Born charges with their ground state (24 atoms, 36 k-points, further k-points of its own for the field's response): 10 min on 16 vCPUs (AMD EPYC).", "pydefect, finite-size charge corrections, 143 runs: 2 to 3 s each on 4 vCPUs (AMD EPYC), summing to 6.0 min.", "Its runs, timed or not, include those on the perfect crystal, and any on an element, but not those behind its hull of competing phases."]}}